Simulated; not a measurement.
{"formula": "NH4AgMoS4", "space_group": "I-4", "property": "Pockels effect", "method": {"name": "r²SCAN perturbation theory for χ⁽²⁾, the Raman tensors and the Born charges, and r²SCAN+rVV10 finite displacements for the vibrations at Γ, in a clamped cell at 0 K and at low optical frequency", "program": "The DFT code, with our own scripts for combining those by Veithen, Gonze and Ghosez's formula", "known_error": "In our tests of χ⁽²⁾, from which the electrons' part follows, on CdTe, ZnGeP₂, GaAs and ZnO, whose gaps in r²SCAN are under 1.5 eV, the largest entries were 1.2, 1.2, 1.35 and 3.2 times those measured with infrared light (ZnO's by Zu et al., arXiv:2304.14532), and a smaller entry was far rougher."}, "notes": ["The electrons' response keeps r²SCAN's own gap, which is about 1.4 eV on its k-mesh, though a mesh can miss the band edges. The electrons' part of r doesn't rest on the vibrations, and is given for its own best directions.", "The groups that contain hydrogen are held in one orientation here. In a real crystal such groups often turn or are disordered, which can average their share of the effect away.", "The remaining notes are on the crystal's structure and ground state.", "r²SCAN+rVV10 puts Cu's and Ag's filled d levels too high, so such a compound's gap is typically 0.6 to 1.1 eV too narrow, and can close."], "values": {"largest_r_pm_per_V": null, "largest_n3r_pm_per_V": null, "largest_n3r_over_the_permittivity_along_the_field_pm_per_V": null, "largest_electrons_part_pm_per_V": 5.26, "refractive_indices_for_light_polarised": {"across c": 2.274, "along c": 2.542}}, "structure": {"cell": {"a": 7.889, "c": 5.778}, "sites": [["Ag", "2a", 0, 0, 0], ["Mo", "2b", 0, 0, 0.5], ["N", "2c", 0, 0.5, 0.25], ["H", "8g", 0.0444, 0.4022, 0.3506], ["S", "8g", 0.121, 0.7976, 0.7069]], "relaxed_in": "r²SCAN+rVV10", "starting_structure": "a calculated one from the Materials Project"}, "ground_state": {"method": "r²SCAN+rVV10", "program": "dft", "energy_above_hull_meV_per_atom": 56, "magnetic_order": "none"}, "notes_on_the_results": {"notes": ["No r is given. A vibration at Γ is imaginary, at 165i cm⁻¹, so in r²SCAN+rVV10 the crystal would distort, unless zero-point motion or heat holds it. The ions' response is given only at a minimum. That vibration's kinetic energy is 96% H."]}, "run_times": {"this_property": ["r²SCAN DFPT Raman tensors and χ⁽²⁾ with their ground state (11 atoms, 4×4×4 k-mesh, further k-points of its own for the field's response): 95 s on 16 vCPUs (Intel Xeon).", "r²SCAN+rVV10 finite-difference Γ-point phonons with their ground state (11 atoms, 96 k-points): 89 s on 16 vCPUs (Intel Xeon).", "r²SCAN DFPT permittivity and Born charges with their ground state (11 atoms, 96 k-points, further k-points of its own for the field's response): 10 s on 16 vCPUs (AMD EPYC).", "Together these used 52 vCPU-minutes."]}}